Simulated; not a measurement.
{"formula": "CsBi3Se5", "space_group": "Pnma", "property": "relaxed structure and ground state", "method": {"name": "r²SCAN", "program": "dft", "spin_orbit_shift_from": {"band gap": "r²SCAN+SOC", "formation energy": "r²SCAN+SOC"}, "in_general": "The crystal is relaxed with density functional theory in a plane-wave PAW code, using r²SCAN, a meta-GGA functional, with spin. DFT starts from a learned potential's guess (PET-MAD or PET-OMat) where that lies near the starting structure, and from the starting structure too where the guess goes far. A few collinear magnetic orders are tried wherever a moment survives, and the relaxation keeps the starting symmetry unless such an order lowers it. All this is at 0 K, for perfectly ordered crystals, without zero-point energy, spin–orbit coupling, a Hubbard U or long-range dispersion forces.", "caveats": ["The edges weren't searched for, so the gap with spin–orbit coupling may be narrower."]}, "values": {"volume_Å3_per_atom": 33.35, "density_g_per_cm3": 6.39, "formation_energy_eV_per_atom": -0.676, "cohesive_energy_eV_per_atom": 2.92, "band_gap_eV": 1.26, "least_direct_gap_eV": 1.4, "formation_energy_with_spin_orbit_eV_per_atom": -0.583, "band_gap_with_spin_orbit_eV": 0.72, "magnetic_order": "none"}, "structure": {"cell": {"a": 22.953, "b": 4.184, "c": 12.502}, "sites": [["Cs", "4c", 0.2127, 0.25, 0.0101], ["Bi", "4c", 0.0241, 0.25, 0.1364], ["Bi", "4c", 0.122, 0.25, 0.6954], ["Bi", "4c", 0.4262, 0.25, 0.9069], ["Se", "4c", 0.0616, 0.25, 0.9154], ["Se", "4c", 0.1536, 0.25, 0.4736], ["Se", "4c", 0.3036, 0.25, 0.2513], ["Se", "4c", 0.3896, 0.25, 0.6951], ["Se", "4c", 0.4813, 0.25, 0.1395]], "relaxed_in": "r²SCAN", "starting_structure": "a measured one from the Crystallography Open Database", "before_relaxation": {"space_group": "Pnma", "cell": {"a": 22.74, "b": 4.171, "c": 12.472}, "sites": [["Cs", "4c", 0.212, 0.25, 0.0115], ["Bi", "4c", 0.0238, 0.25, 0.1366], ["Bi", "4c", 0.1237, 0.25, 0.6937], ["Bi", "4c", 0.4255, 0.25, 0.9062], ["Se", "4c", 0.0633, 0.25, 0.9154], ["Se", "4c", 0.1561, 0.25, 0.4714], ["Se", "4c", 0.3011, 0.25, 0.2526], ["Se", "4c", 0.388, 0.25, 0.6942], ["Se", "4c", 0.4808, 0.25, 0.139]]}}, "measured": ["Measured at an unlisted temperature: a = 22.740 Å, b = 4.171 Å and c = 12.472 Å (Kim et al., Chemical Communications, 2006; COD 7100873). The relaxed volume is 1.5% larger. In the measured cell, the relaxed fractional coordinates put every atom within 0.07 Å of its measured place."], "notes_on_the_results": {"notes": ["Relaxed CsBi₃Se₅: space group Pnma, 36 atoms in the primitive cell, 33.35 Å³ per atom, 6.39 g/cm³", "Neighbours: Cs has 8 Se at 3.67 to 3.90 Å. Bi1 and Bi3 have 6 Se at 2.78 to 3.17 Å [BiSe₆ octahedron, uneven bonds, angles 84 to 95°]. Bi2 has 6 Se at 2.79 to 3.24 Å [BiSe₆ octahedron, uneven bonds, angles 80 to 97°]. Se1 has 4 Bi (1 at 2.89, 2 at 2.94 and 1 at 3.08 Å) and 1 Cs at 3.67 Å. Se2 and Se4 have 3 Bi at 2.78 to 2.97 Å and 2 Cs at 3.74 to 3.90 Å. Se3 has 2 Bi at 2.79 Å (97° apart) and 3 Cs (1 at 3.67 and 2 at 3.87 Å). Se5 has 6 Bi at 2.97 to 3.24 Å.", "Formation energy: −0.676 eV per atom, from bcc Cs (space group Im-3m), rhombohedral Bi (space group R-3m) and trigonal Se (space group P3_121).", "Magnetism: no moments survive from a start with parallel spins.", "Band gap (r²SCAN): 1.26 eV, indirect, from a point near k = (0, 0.16, 0.2) to the zone-boundary point k = (0, 0, 0.5). At their nearest, the two edges' k-points lie 0.28 Å⁻¹ apart. The least direct gap is 1.40 eV, at a point near k = (0.24, 0.01, 0.48). Here k is in the reciprocal axes of the conventional cell.", "Band gap in r²SCAN, with spin–orbit coupling: 0.72 eV, against 1.26 eV without it. The edges weren't searched for, so the gap with it may be narrower. With it the least direct gap is 0.83 eV.", "In r²SCAN the coupling raises the formation energy by 0.093 eV per atom, to −0.583."]}, "run_times": {"this_calculation": ["The learned potential PET-MAD, first guess at the structure, which DFT may not use (36 atoms): 13 s on 4 vCPUs (AMD EPYC).", "r²SCAN single point, 2 runs (36 atoms): 20 s (10 k-points, spin-polarised) and 36 s (42 k-points) on 16 vCPUs.", "r²SCAN single point (36 atoms, 8 k-points): 22 s on 4 vCPUs (AMD EPYC).", "r²SCAN relaxation (36 atoms, 10 k-points, 8 steps): 57 s on 16 vCPUs (AMD EPYC).", "r²SCAN single point with band energies, 6 runs (36 atoms, 10 k-points): from 17 s (bands at 6 k-points) to 96 s (bands at 50 k-points) on 16 vCPUs, summing to 4.3 min.", "r²SCAN+SOC single point with band energies (36 atoms, 8 k-points, bands at 17 k-points): 1.8 min on 16 vCPUs (AMD EPYC).", "Together these used 2.2 vCPU-hours."]}}